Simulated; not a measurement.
{"film": "amorphous GeSe₂", "guest": "Mo", "method": "Plane-wave PAW DFT in our DFT code, at Γ, in fixed periodic cells with one added atom of the guest. Many starts were proposed by a learned potential, and r²SCAN found every structure here, with a cutoff of 330 eV, coarse grids and a held total spin. Energies are single points at those structures, with a free spin and the program's search for lower electronic states, in r²SCAN, r²SCAN+rVV10 and PBEsol at 570 eV, and in HSE06 and DD-PBE0 at 510 eV. (The cutoffs are smooth, and the program's warnings quote their upper ends, 10% higher.) Another method may prefer another site, spin or path than r²SCAN's. DD-PBE0 is PBE0 with 1/ε∞ of exact exchange, here 0.18. A full shell with a wide gap was tested for a magnetic state only in r²SCAN. There is no spin–orbit coupling, and no thermal or zero-point term. A cell's highest filled and lowest empty Kohn–Sham levels are given where they lie at the guest, shifted for its images, which can put them outside the gap.", "cells": "The film is modelled by 6 periodic cells, with no surface, which were chosen from 10 for a low energy and a wide gap. First a learned NEP potential quenched them from the melt at a median rate of about 0.5 K/ps under 0.3 GPa, and the learned PET-MAD-S 1.6 annealed those. r²SCAN, in an earlier build of our DFT code, then aged each by keeping whichever of over 100 local disturbances lowered it, and r²SCAN+rVV10 relaxed it to zero stress. This record uses 3 of them. ", "check_against_measurements": "We found no measured energy of solution or charge level to check these against. In As₂Se₃, cells with Cu, Ag or Au are stablest at −1 at mid-gap, while tracers of all three drift as about +1 in the real glass. In HSE06, +1 lies under 0.1 eV higher (4% of the gap or less). The guest's Bader charge is nearly the same at both, so the glass holds the two further electrons. Ten ions' bonds in silica, two silicate glasses and As₂Se₃ were a mean of 3.7% from those in X-ray absorption, and mostly too long, which missed our mark of 3%. The measured ions have compensating charges nearby, which these lack, and six are in a glass of another composition.", "known_errors": "Cells scatter by a median 0.14 eV, and in 10 trials another seed's first search moved the stablest energy by a mean of 0.15 eV (each about 6% of a typical one), and at worst by 0.65 eV. In cells four times as large, 9 energies at charge +1 moved by a mean of 0.02 eV (about 1%), 16 at +2 by 0.10 eV (2%), and 10 at higher charges by 0.25 eV (5%), and at worst by 0.53 eV. About a tenth of charged sites have a potential that is centred away from the guest, and can be further off. VASP's r²SCAN, at the same structures, differed from 21 energies of solution by a mean of 0.04 eV (1.5%). A search twice as hard found a site over 0.1 eV lower for 16 of 81 charges, and ended that much higher for 3. Real films have rarer and deeper sites, and other defects, than a few small cells do, and their density may differ.", "film_alone": {"atoms_in_a_cell": {"Ge": 34, "Se": 68}, "density_g_per_cm3": 4.15, "r²SCAN_permittivity_at_Γ_as_a_median_of_three_cells": {"static": 7.86, "optical": 5.7}, "flaws_summed_over_these_cells": {"Ge with 2 bonds": 5, "Ge with 3 bonds": 3, "Se with 3 bonds": 4, "Se with 1 bonds": 1}}, "definitions": "An energy of solution is that of moving one atom from its own crystal (bcc Mo, relaxed in each semilocal method on a dense mesh), or from the vacuum, to the lowest site found in a cell. Any electrons go to or from the middle of that method's gap. A real contact sets another Fermi level, and each eV higher adds the charge × 1 eV, so a negative energy needn't mean that the metal dissolves. A charge is the whole cell's, and needn't be the guest's oxidation state. Its images are corrected by Kumagai and Oba's scheme. Charges from 0 to +5 were tried. A learned potential relaxed over 100 starts in a cell, in its voids and its bonds, and at each charge r²SCAN relaxed the lowest few and some others. The guest replaces no atom, so a slow reaction with the film could end lower. A charge has values only if r²SCAN leaves no loose electron, hole or spin in the film in at least half of the cells, though the film's own bonds may take up or give a pair of electrons. A level under 0 or over the gap lies in a band. Two of the film's atoms count as bonded up to 0.33 Å over their covalent radii's sum, unless both are Si, Ge, B or P and they share two or more N, O or C neighbours. A bond is listed as broken or made only if their distance also changes by over 0.5 Å, and a metal's contacts with metals, Si or Ge aren't listed.", "stablest_charge_at_mid-gap": {"r²SCAN": "0", "r²SCAN+rVV10": "0", "PBEsol": "0", "HSE06": "0", "DD-PBE0": "0"}, "its_mean_energy_of_solution_eV": {"from_its_crystal": {"r²SCAN": -0.15, "r²SCAN+rVV10": -0.15, "PBEsol": -0.16}, "from_the_free_atom": {"r²SCAN": -5.77, "r²SCAN+rVV10": -6.14, "PBEsol": -7.28, "HSE06": -5.31, "DD-PBE0": -5.58}}, "references'_moments_μB": {"the_free_atom": 6.0}, "methods_agree_on": {"the_stablest_charge": true, "the_sign_from_its_crystal": true, "the_sign_from_the_free_atom": true}, "by_charge": {"0": {"mean_from_its_crystal_eV": {"r²SCAN": -0.15, "r²SCAN+rVV10": -0.15, "PBEsol": -0.16}, "mean_from_the_free_atom_eV": {"r²SCAN": -5.77, "r²SCAN+rVV10": -6.14, "PBEsol": -7.28, "HSE06": -5.31, "DD-PBE0": -5.58}, "r²SCAN_lowest_sites": {"cell 1": {"from_its_crystal_eV": -0.08, "film's_bonds_changed": {"broken": {"Ge–Se": 2, "Se–Se": 1}, "made": {"Ge–Se": 1}}, "neighbours_Å": "Se 2.24, Se 2.52, Ge 2.56, Se 2.58, Se 2.59, Se 2.71", "guest's_Bader_charge_e": 1.1, "cell's_moment_μB": 0, "highest_filled_level": {"share_on_the_guest": 0.24}, "lowest_empty_level": {"share_on_the_guest": 0.24}, "atoms_within_3.6_Å_of_the_guest_xyz": "Se 0.20 -1.50 -1.65; Se -2.38 -0.57 0.61; Ge -0.37 1.54 -2.01; Se 2.47 0.74 0.06; Se 0.75 -1.15 2.19; Se -0.66 2.46 0.92; Ge -2.54 1.53 1.91"}, "cell 2": {"from_its_crystal_eV": 0.27, "film's_bonds_changed": {"broken": {"Ge–Se": 3}, "made": {"Ge–Se": 1}}, "neighbours_Å": "Se 2.49, Se 2.52, Se 2.54, Se 2.61, Se 2.71, Se 2.78, Ge 3.05", "guest's_Bader_charge_e": 1.24, "cell's_moment_μB": 2.0, "guest's_Hirshfeld_moment_μB": 1.63, "highest_filled_level": {"share_on_the_guest": 0.21}, "lowest_empty_level": {"share_on_the_guest": 0.39}, "atoms_within_3.6_Å_of_the_guest_xyz": "Se 0.18 -1.67 1.83; Se 0.68 -1.72 -1.71; Se 2.10 1.27 -0.67; Se -1.26 1.65 -1.59; Se -2.53 -0.97 -0.17; Se -0.40 2.22 1.62; Ge -1.47 -0.72 -2.57; Ge -1.58 -2.89 0.83"}, "cell 3": {"from_its_crystal_eV": -0.64, "film's_bonds_changed": {"broken": {"Ge–Se": 3, "Se–Se": 1}, "made": {"Ge–Se": 2}}, "neighbours_Å": "Se 2.23, Se 2.40, Se 2.50, Se 2.58, Ge 2.63", "guest's_Bader_charge_e": 1.12, "cell's_moment_μB": 0, "highest_filled_level": {"share_on_the_guest": 0.5}, "atoms_within_3.6_Å_of_the_guest_xyz": "Se 1.47 -0.23 -1.66; Se -0.86 2.23 0.26; Se -0.81 -1.89 1.43; Se 1.78 0.50 1.81; Ge -2.23 -0.67 -1.22; Ge 0.93 -1.48 2.92; Ge 0.52 2.59 2.19"}}}, "+1": {"mean_from_its_crystal_eV": {"r²SCAN": 0.12, "r²SCAN+rVV10": 0.11, "PBEsol": 0.24}, "mean_from_the_free_atom_eV": {"r²SCAN": -5.5, "r²SCAN+rVV10": -5.88, "PBEsol": -6.88, "HSE06": -5.1, "DD-PBE0": -5.33}, "r²SCAN_lowest_sites": {"cell 1": {"from_its_crystal_eV": 0.18, "charge_correction_in_that_eV": 0.18, "film's_bonds_changed": {"broken": {"Ge–Se": 2}, "made": {"Ge–Se": 1}}, "neighbours_Å": "Se 2.59, Se 2.60, Se 2.63, Se 2.64, Se 2.69, Se 2.70", "guest's_Bader_charge_e": 1.22, "cell's_moment_μB": 3.0, "guest's_Hirshfeld_moment_μB": 2.32, "highest_filled_level": {"share_on_the_guest": 0.25}, "atoms_within_3.6_Å_of_the_guest_xyz": "Se 1.61 -1.79 -0.94; Se -1.65 1.77 0.93; Se 0.73 1.84 -1.74; Se -2.08 -0.73 -1.45; Se -0.55 -1.79 1.93; Se 2.14 0.85 1.42; Ge -0.78 0.42 -3.18; Ge 0.44 -3.35 0.32; Ge 1.41 -0.85 3.00; Ge -0.49 3.39 -0.33"}, "cell 2": {"from_its_crystal_eV": 0.63, "charge_correction_in_that_eV": 0.12, "film's_bonds_changed": {"broken": {"Ge–Se": 2}, "made": {"Ge–Se": 1}}, "neighbours_Å": "Se 2.40, Se 2.46, Se 2.51, Se 2.63, Se 2.69, Se 2.90, Ge 3.03", "guest's_Bader_charge_e": 1.25, "cell's_moment_μB": 1.0, "guest's_Hirshfeld_moment_μB": 1.18, "highest_filled_level": {"share_on_the_guest": 0.32}, "lowest_empty_level": {"share_on_the_guest": 0.29}, "atoms_within_3.6_Å_of_the_guest_xyz": "Se 0.57 -1.54 -1.76; Se 0.25 -1.62 1.84; Se 2.04 1.38 -0.51; Se -1.33 1.75 -1.45; Se -2.57 -0.82 0.05; Se -0.46 2.27 1.74; Ge -1.73 -0.53 -2.44; Ge -1.61 -2.80 0.93"}, "cell 3": {"from_its_crystal_eV": -0.45, "charge_correction_in_that_eV": 0.15, "film's_bonds_changed": {"broken": {"Ge–Se": 3, "Se–Se": 1}, "made": {"Ge–Se": 2}}, "neighbours_Å": "Se 2.21, Se 2.47, Se 2.50, Se 2.64, Ge 2.69", "guest's_Bader_charge_e": 1.21, "cell's_moment_μB": 1.0, "guest's_Hirshfeld_moment_μB": 0.97, "lowest_empty_level": {"share_on_the_guest": 0.47}, "atoms_within_3.6_Å_of_the_guest_xyz": "Se 1.44 -0.42 -1.63; Se -0.76 2.34 0.15; Se -0.84 -1.87 1.43; Se 1.84 0.47 1.84; Ge -2.29 -0.69 -1.23; Ge 0.54 2.51 2.11; Ge 0.93 -1.53 2.91"}}}, "+2": {"mean_from_its_crystal_eV": {"r²SCAN": 0.93, "r²SCAN+rVV10": 0.93, "PBEsol": 0.84}, "mean_from_the_free_atom_eV": {"r²SCAN": -4.68, "r²SCAN+rVV10": -5.06, "PBEsol": -6.27, "HSE06": -4.31, "DD-PBE0": -4.54}, "r²SCAN_lowest_sites": {"cell 1": {"from_its_crystal_eV": 0.91, "charge_correction_in_that_eV": 0.6, "film's_bonds_changed": {"broken": {"Ge–Se": 2}}, "neighbours_Å": "Se 2.44, Se 2.45, Se 2.62, Se 2.66, Se 2.68, Ge 2.76", "guest's_Bader_charge_e": 1.22, "cell's_moment_μB": 2.0, "guest's_Hirshfeld_moment_μB": 1.57, "lowest_empty_level": {"share_on_the_guest": 0.45}, "atoms_within_3.6_Å_of_the_guest_xyz": "Se 0.81 1.68 1.57; Se -2.29 0.54 -0.68; Se -0.83 -0.90 2.32; Se 1.06 1.44 -1.97; Se 2.36 -1.27 0.08; Ge -0.57 -2.45 -1.14; Ge 3.14 0.44 -1.42; Ge 1.33 3.33 -0.23"}, "cell 2": {"from_its_crystal_eV": 1.47, "charge_correction_in_that_eV": 0.63, "film's_bonds_changed": {"broken": {"Ge–Se": 3, "Se–Se": 1}, "made": {"Ge–Se": 2}}, "neighbours_Å": "Se 2.25, Ge 2.50, Se 2.58, Se 2.64, Se 2.65, Se 2.69", "guest's_Bader_charge_e": 1.15, "cell's_moment_μB": 0, "lowest_empty_level": {"share_on_the_guest": 0.4}, "atoms_within_3.6_Å_of_the_guest_xyz": "Se -0.28 -0.89 2.05; Ge -1.85 -1.57 -0.62; Se -1.77 1.89 0.09; Se 2.04 1.49 0.76; Se 1.95 -1.70 -0.60; Se 0.02 0.46 -2.65; Ge 1.12 -1.55 -2.89; Ge 3.46 0.23 -0.71"}, "cell 3": {"from_its_crystal_eV": 0.42, "charge_correction_in_that_eV": 0.65, "film's_bonds_changed": {"broken": {"Se–Se": 1}}, "neighbours_Å": "Se 2.42, Se 2.43, Se 2.47, Se 2.69, Se 2.71", "guest's_Bader_charge_e": 1.28, "cell's_moment_μB": 2.0, "guest's_Hirshfeld_moment_μB": 1.64, "lowest_empty_level": {"share_on_the_guest": 0.4}, "atoms_within_3.6_Å_of_the_guest_xyz": "Se -0.76 -0.34 2.27; Se -1.74 -0.76 -1.53; Se 2.11 1.19 -0.47; Se -1.25 2.38 -0.18; Se 1.33 -2.31 -0.48; Ge -1.56 1.88 2.18; Ge -0.66 -2.87 -1.71"}}}, "+3": {"mean_from_its_crystal_eV": {"r²SCAN": 2.18, "r²SCAN+rVV10": 2.16, "PBEsol": 1.88}, "mean_from_the_free_atom_eV": {"r²SCAN": -3.43, "r²SCAN+rVV10": -3.83, "PBEsol": -5.23, "HSE06": -2.98, "DD-PBE0": -3.24}, "r²SCAN_lowest_sites": {"cell 1": {"from_its_crystal_eV": 2.13, "charge_correction_in_that_eV": 1.36, "film's_bonds_changed": {"broken": {"Ge–Se": 2}, "made": {"Ge–Se": 1}}, "neighbours_Å": "Se 2.38, Se 2.45, Se 2.57, Se 2.64, Se 2.67, Ge 2.80", "guest's_Bader_charge_e": 1.24, "cell's_moment_μB": 1.0, "guest's_Hirshfeld_moment_μB": 1.02, "lowest_empty_level": {"share_on_the_guest": 0.33}, "atoms_within_3.6_Å_of_the_guest_xyz": "Se 0.59 1.66 1.60; Se -2.27 0.43 -0.80; Se 0.99 1.31 -1.98; Se 2.30 -1.30 0.10; Se -0.89 -0.96 2.32; Ge -0.65 -2.54 -0.98; Ge 1.09 3.18 -0.27; Ge 3.15 0.36 -1.43"}, "cell 2": {"from_its_crystal_eV": 2.51, "charge_correction_in_that_eV": 0.95, "film's_bonds_changed": {"broken": {"Ge–Se": 1, "Se–Se": 1}, "made": {"Ge–Se": 1}}, "neighbours_Å": "Se 2.38, Se 2.39, Se 2.48, Se 2.58, Se 2.78", "guest's_Bader_charge_e": 1.24, "cell's_moment_μB": 1.0, "guest's_Hirshfeld_moment_μB": 1.47, "atoms_within_3.6_Å_of_the_guest_xyz": "Se 1.71 -0.66 1.52; Se -0.54 2.32 0.19; Se -1.88 -0.57 1.51; Se -0.81 -1.39 -2.01; Se 2.15 0.68 -1.62; Ge -0.09 -1.19 2.98; Ge 1.24 2.93 -1.20; Ge 0.67 -0.04 -3.36"}, "cell 3": {"from_its_crystal_eV": 1.9, "charge_correction_in_that_eV": 1.36, "film's_bonds_changed": {"broken": {"Ge–Se": 1, "Se–Se": 1}, "made": {"Ge–Se": 1}}, "neighbours_Å": "Se 2.38, Se 2.44, Se 2.46, Se 2.70, Se 2.71, Se 2.92", "guest's_Bader_charge_e": 1.35, "cell's_moment_μB": 1.0, "guest's_Hirshfeld_moment_μB": 1.08, "lowest_empty_level": {"share_on_the_guest": 0.4}, "atoms_within_3.6_Å_of_the_guest_xyz": "Se 0.92 1.88 -1.13; Se -2.11 -0.31 -1.19; Se -1.39 0.88 1.83; Se 1.14 -1.68 -1.78; Se 1.80 0.28 2.01; Se -0.60 -2.54 1.31; Ge 2.90 1.58 0.28; Ge -1.13 -1.89 -2.66"}}}}, "charges_with_no_value": {"+4": "In r²SCAN a hole lies in the film, or in a new bond between its anions, in most or all of the cells.", "+5": "In r²SCAN a hole lies in the film, or in a new bond between its anions, in most or all of the cells."}, "doubts": ["Some of these results are doubtful; see the notes after them."], "notes_on_the_results": {"doubts": ["No lower charge than the stablest was tried.", "At charge 0 in cell 1, the guest binds to or undoes a flaw of the cell's own (Ge with 2 bonds), which may hold some of the charge, and may be rarer in a real film.", "At charge 0 in cell 2, the guest binds to or undoes a flaw of the cell's own (Ge with 3 bonds, Se with 3 bonds), which may hold some of the charge, and may be rarer in a real film.", "At charge 0 in cell 3, the guest binds to or undoes a flaw of the cell's own (Se with 1 bonds), which may hold some of the charge, and may be rarer in a real film.", "At charge 0 in cell 3, the film ends 0.10 eV lower in r²SCAN once the guest is taken out again, and that gain isn't counted.", "At charge +1 in cell 1, the guest binds to or undoes a flaw of the cell's own (Ge with 2 bonds), which may hold some of the charge, and may be rarer in a real film.", "At charge +1 in cell 2, the guest binds to or undoes a flaw of the cell's own (Ge with 3 bonds, Se with 3 bonds), which may hold some of the charge, and may be rarer in a real film.", "At charge +1 in cell 3, the guest binds to or undoes a flaw of the cell's own (Se with 1 bonds), which may hold some of the charge, and may be rarer in a real film.", "At charge +1 in cell 3, the film ends 0.10 eV lower in r²SCAN once the guest is taken out again, and that gain isn't counted.", "At charge +2 in cell 1, the guest binds to or undoes a flaw of the cell's own (Ge with 2 bonds, Ge with 3 bonds), which may hold some of the charge, and may be rarer in a real film.", "At charge +2 in cell 1, the film ends 0.15 eV lower in r²SCAN once the guest is taken out again, and that gain isn't counted.", "At charge +2 in cell 2, the guest binds to or undoes a flaw of the cell's own (Ge with 2 bonds, Ge with 3 bonds), which may hold some of the charge, and may be rarer in a real film.", "At charge +2 in cell 3, the guest binds to or undoes a flaw of the cell's own (Se with 1 bonds), which may hold some of the charge, and may be rarer in a real film.", "At charge +3 in cell 1, the guest binds to or undoes a flaw of the cell's own (Ge with 2 bonds, Ge with 3 bonds), which may hold some of the charge, and may be rarer in a real film.", "At charge +3 in cell 1, the film ends 0.15 eV lower in r²SCAN once the guest is taken out again, and that gain isn't counted.", "At charge +3 in cell 2, in r²SCAN, r²SCAN+rVV10 and HSE06, a hole lies in the film, or in a new bond between its anions.", "At charge +3 in cell 2, the guest binds to or undoes a flaw of the cell's own (Ge with 3 bonds), which may hold some of the charge, and may be rarer in a real film.", "At charge +3 in cell 3, the guest binds to or undoes a flaw of the cell's own (Se with 1 bonds, Se with 3 bonds), which may hold some of the charge, and may be rarer in a real film."]}, "run_times": ["the guest's starting places, by geometry alone, 3 runs: 11 s each on 4 vCPUs (AMD EPYC).", "relaxations with a learned potential, and not DFT, 36 runs (103 atoms): 3 to 32 s each on one shared H100.", "relaxations at each charge, in r²SCAN at the searches' cutoff, in our DFT code, 3 runs (103 atoms): 385 to 463 s each on one H200.", "single points in r²SCAN, then r²SCAN+rVV10, then PBEsol, with the search for lower states, in our DFT code, 15 runs (102 to 103 atoms): 239 to 861 s each on 8 vCPUs (AMD EPYC).", "single points in HSE06, then DD-PBE0, with the search for lower states, in our DFT code, 7 runs (102 to 103 atoms): 44 to 74 s each on one H200.", "single points in HSE06, then DD-PBE0, with the search for lower states, in our DFT code, 8 runs (103 atoms): 3,111 to 7,382 s each on 16 vCPUs (AMD EPYC, Intel Xeon, Intel Xeon Platinum 8488C).", "relaxations of the film with the guest taken out, in r²SCAN at the searches' cutoff, in our DFT code, 3 runs (102 atoms): 713 to 902 s each on 4 vCPUs (AMD EPYC).", "single points in r²SCAN, with the search for lower states, in our DFT code, 3 runs (102 atoms): 293 to 447 s each on 8 vCPUs (AMD EPYC).", "relaxations at each charge, in r²SCAN at the searches' cutoff, in our DFT code (103 atoms): 1,967 s on 4 vCPUs (AMD EPYC).", "the free atom in r²SCAN, in our DFT code (1 atoms): 24 s on 8 vCPUs (AMD EPYC).", "the free atom in r²SCAN+rVV10, in our DFT code (1 atoms): 32 s on 8 vCPUs (AMD EPYC).", "the free atom in PBEsol, in our DFT code (1 atoms): 15 s on 8 vCPUs (AMD EPYC).", "the free atom in HSE06, in our DFT code (1 atoms): 23 s on 8 vCPUs (AMD EPYC).", "the free atom in DD-PBE0, in our DFT code (1 atoms): 32 s on 8 vCPUs (AMD EPYC).", "the guest's own crystal, relaxed in r²SCAN, in our DFT code (1 atoms): 11 s on 8 vCPUs (AMD EPYC).", "the guest's own crystal, relaxed in r²SCAN+rVV10, in our DFT code (1 atoms): 14 s on 8 vCPUs (AMD EPYC).", "the guest's own crystal, relaxed in PBEsol, in our DFT code (1 atoms): 8 s on 8 vCPUs (AMD EPYC)."]}